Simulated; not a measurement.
{"material": "amorphous Ba₃₇Hf₃₄Ta₂₉ oxide", "family": "optical oxide films and glasses", "design": {"base": "Hf", "second": "Ba", "second_percent": 37, "third": "Ta", "third_percent": 29, "fourth": null, "fourth_percent": 0}, "nominal_atomic_percent": {"Ba": 13.33, "Hf": 12.25, "O": 63.96, "Ta": 10.45}, "method": "One cell of this glass, which learned potentials quenched from the melt and DFT then relaxed. One cell's values scatter about the glass's. Springs kept the hot anions from pairing. So fast a quench leaves more disorder than a real glass has, and the composition may really crystallise or unmix. VASP then calculated the cells in r²SCAN+rVV10 at one k-point, without spin. A cell counts as relaxed if no force is over 0.15 eV/Å. A learned potential proposes how the ions follow a strain or a field, and directions in which it slides are pinned. That can leave one cell's modulus a fifth too high. The moduli are Voigt's averages, an upper bound. Neighbours are counted within 1.32 times the cation's usual distance to its three nearest anions, and their means are over the cations. The mean bond length averages each kind of bond's median. The formation energy is from the elements' crystals and molecules, whose runs had their own cutoff and k-meshes, with no correction. The electrons' responses are plain r²SCAN's. The spectrum is of independent electrons on a finer mesh, with the empty bands raised by HSE06's shift. Tauc's line is fitted where α is 30,000 to 200,000 per cm, and no gap is given where it ends well below the cells' lowest transitions. The index is at 633 nm, from ε∞ in a finite field, with that spectrum's dispersion.", "check_against_measurements": {"summary": "Against measurements on dense films and bulk glasses of oxides and oxynitrides, this method's mean error, and its root-mean-square error in a change, were: density 1% low and 5% (45 cases); Young's modulus 18% low and 21% (29 cases); index 1% high and 3% (34 cases); dielectric constant κ 3% low and 37% (76 cases); Tauc gap 13% low and 23% (31 cases, and 1 with no value). Over amorphous materials of all sorts, they were 1% high and 2% for 50 bond lengths, and 1% high and 13% for 53 coordination numbers. No formation energy or thermal conductivity was compared.", "properties": {"density": {"bar": "met", "least_change_taken_as_resolved": "12%"}, "Young's modulus": {"bar": "missed, with an error in a change of 21% (23% among films), against a bar of 11% and 64% for predicting no change", "least_change_taken_as_resolved": "26%"}, "refractive index": {"bar": "missed, with an error in a change of 4.1% among films, against a bar of 3.5% and 19% for predicting no change", "least_change_taken_as_resolved": "7%"}, "dielectric constant κ": {"bar": "missed, with an error in a change of 37% (45% among films), against a bar of 15% and 90% for predicting no change", "least_change_taken_as_resolved": "57%"}, "Tauc gap": {"bar": "missed, with an error in a change of 23%, against a bar of 9% and 39% for predicting no change", "least_change_taken_as_resolved": "26%"}, "mean bond length": {"bar": "missed, with an error in a change of 2.7% among films, against a bar of 2% and 22% for predicting no change", "least_change_taken_as_resolved": "4%"}, "mean coordination number": {"bar": "missed, with an error in a change of 13% (15% among films), against a bar of 10% and 69% for predicting no change", "least_change_taken_as_resolved": "17%"}}}, "atoms_in_the_cell": {"Ba": 13, "Hf": 12, "O": 62, "Ta": 10}, "density_g_per_cm3": 7.253, "mean_coordination": 6.457, "mean_bond_length_angstrom": 2.351, "formation_energy_ev_per_atom": -3.411, "static_dielectric_constant": 17.275, "refractive_index": 1.945, "tauc_gap_ev": 4.95, "electronic_dielectric_constant": 3.669, "hse06_gap_between_levels_at_gamma_ev": 4.792, "failures": ["It gave no elastic constants. They came out unstable, which this method's noise can cause."], "structure_from_the_learned_potential": {"cubic_cell_side_angstrom": 11.6, "positions_angstrom": {"Ba": [[4.615, 8.339, 9.077], [4.636, 6.907, 1.35], [0.959, 8.579, 9.789], [3.972, 4.795, 6.42], [11.129, 5.692, 6.92], [6.376, 10.624, 1.186], [6.544, 4.106, 10.335], [1.911, 1.382, 9.269], [6.273, 0.28, 7.83], [4.752, 1.361, 4.463], [5.959, 8.637, 5.353], [0.2, 1.489, 4.336], [10.588, 10.531, 0.807]], "Hf": [[8.68, 9.08, 8.176], [9.337, 1.086, 10.015], [2.504, 10.774, 6.521], [10.597, 9.178, 5.182], [10.667, 11.475, 7.565], [8.248, 2.083, 1.825], [11.581, 7.478, 2.34], [7.217, 6.179, 7.498], [2.655, 0.026, 0.767], [10.623, 4.7, 10.377], [8.806, 5.237, 1.321], [7.716, 7.605, 11.079]], "O": [[1.15, 3.043, 2.372], [8.486, 8.86, 1.043], [9.888, 11.223, 5.441], [2.019, 6.872, 6.79], [2.566, 10.381, 10.942], [7.047, 4.182, 7.557], [8.054, 4.089, 2.933], [10.223, 1.864, 7.781], [0.036, 7.315, 4.914], [9.284, 4.013, 5.907], [1.209, 11.008, 2.254], [11.05, 11.528, 9.573], [9.605, 4.382, 8.671], [3.755, 4.154, 2.448], [3.9, 4.314, 11.365], [2.59, 9.576, 8.015], [6.652, 8.198, 2.928], [7.856, 2.123, 9.109], [1.046, 1.13, 0.224], [9.523, 6.786, 2.564], [0.084, 8.166, 0.601], [8.413, 0.65, 0.147], [10.595, 2.581, 10.579], [6.774, 9.293, 7.805], [9.004, 8.77, 10.029], [3.766, 1.471, 11.225], [1.744, 3.729, 4.941], [1.021, 9.657, 5.166], [8.925, 7.207, 7.417], [2.943, 4.155, 8.696], [3.794, 10.285, 2.177], [6.94, 6.567, 9.451], [7.366, 5.894, 5.251], [0.95, 5.718, 2.49], [7.064, 6.08, 0.787], [10.325, 1.707, 1.656], [9.329, 6.07, 11.075], [10.747, 4.448, 0.901], [10.602, 9.413, 7.284], [8.713, 8.525, 4.894], [8.396, 10.506, 3.143], [3.37, 9.07, 5.088], [5.402, 6.761, 7.077], [3.008, 6.757, 10.488], [2.906, 6.164, 4.291], [5.963, 8.508, 11.338], [5.927, 3.55, 4.95], [6.621, 11.225, 5.325], [3.556, 1.449, 2.158], [10.599, 9.134, 3.118], [1.801, 8.277, 3.031], [6.02, 2.583, 1.058], [0.554, 5.714, 9.552], [2.57, 0.034, 4.526], [7.887, 1.777, 6.205], [9.105, 1.836, 3.81], [6.937, 0.997, 2.994], [3.867, 0.491, 7.017], [8.773, 11.207, 8.456], [8.366, 3.504, 0.397], [0.915, 0.345, 6.968], [1.219, 3.762, 11.093]], "Ta": [[2.101, 4.53, 3.311], [4.222, 2.766, 0.993], [7.642, 4.161, 4.795], [2.383, 10.114, 3.404], [2.39, 5.016, 10.206], [1.971, 7.64, 5.145], [8.483, 8.477, 2.936], [8.68, 2.973, 7.487], [8.163, 0.295, 4.469], [0.082, 2.682, 0.815]]}}, "structure_relaxed_by_dft": {"cubic_cell_side_angstrom": 11.549, "positions_angstrom": {"Ba": [[4.587, 8.252, 8.963], [4.54, 6.96, 1.349], [0.928, 8.597, 9.728], [3.99, 4.733, 6.368], [11.133, 5.652, 6.902], [6.343, 10.558, 1.132], [6.472, 4.14, 10.257], [1.791, 1.492, 9.251], [6.238, 0.311, 7.838], [4.706, 1.334, 4.413], [5.907, 8.657, 5.316], [0.102, 1.666, 4.48], [10.489, 10.467, 0.812]], "Hf": [[8.627, 9.021, 8.134], [9.317, 1.066, 9.967], [2.477, 10.774, 6.471], [10.535, 9.108, 5.158], [10.629, 11.385, 7.55], [8.151, 2.094, 1.737], [11.538, 7.407, 2.326], [7.265, 6.104, 7.327], [2.649, 0.024, 0.736], [10.584, 4.699, 10.414], [8.695, 5.206, 1.338], [7.669, 7.552, 10.981]], "O": [[1.148, 3.022, 2.422], [8.42, 8.802, 1.032], [9.842, 11.195, 5.398], [2.072, 6.838, 6.762], [2.627, 10.311, 10.874], [7.03, 4.149, 7.642], [7.978, 3.996, 2.85], [10.161, 1.805, 7.872], [0.051, 7.269, 4.893], [9.472, 3.844, 5.962], [1.169, 10.936, 2.165], [11.025, 11.413, 9.553], [9.574, 4.39, 8.693], [3.78, 4.06, 2.502], [3.855, 4.33, 11.369], [2.549, 9.555, 7.949], [6.594, 8.142, 2.912], [7.817, 2.081, 9.111], [1.024, 1.134, 0.23], [9.48, 6.727, 2.567], [0.078, 8.114, 0.596], [8.36, 0.627, 0.138], [10.564, 2.558, 10.581], [6.724, 9.278, 7.755], [8.984, 8.744, 9.99], [3.721, 1.499, 11.126], [1.694, 3.807, 4.977], [0.998, 9.621, 5.146], [8.958, 7.179, 7.343], [2.926, 4.171, 8.681], [3.77, 10.251, 2.195], [6.958, 6.576, 9.317], [7.624, 5.547, 5.279], [1.067, 5.703, 2.356], [6.976, 6.046, 0.738], [10.235, 1.688, 1.735], [9.295, 6.079, 11.074], [10.654, 4.417, 0.983], [10.562, 9.354, 7.245], [8.629, 8.519, 4.878], [8.386, 10.463, 3.08], [3.352, 9.095, 5.076], [5.452, 6.698, 6.899], [2.993, 6.767, 10.475], [2.946, 6.166, 4.249], [5.918, 8.486, 11.227], [5.913, 3.491, 4.861], [6.644, 11.202, 5.338], [3.561, 1.406, 2.11], [10.542, 9.065, 3.102], [1.783, 8.241, 3.033], [6.034, 2.527, 0.992], [0.542, 5.722, 9.534], [2.445, 0.101, 4.486], [7.743, 1.973, 6.147], [8.934, 1.981, 3.911], [6.899, 0.959, 2.945], [3.877, 0.522, 6.916], [8.735, 11.137, 8.398], [8.331, 3.505, 0.302], [0.897, 0.407, 6.941], [1.169, 3.8, 11.109]], "Ta": [[2.129, 4.522, 3.307], [4.226, 2.749, 0.971], [7.729, 3.756, 4.769], [2.31, 10.108, 3.376], [2.355, 5.036, 10.193], [1.99, 7.63, 5.121], [8.437, 8.4, 2.911], [8.692, 3.015, 7.542], [8.128, 0.273, 4.406], [0.053, 2.657, 0.879]]}}, "run_times": ["melt and quench on the learned potential PET-MAD-S 1.6 (with VASP's single points, to correct its pressure), 6 runs (97 atoms): 7,384 to 16,436 s each on 4 vCPUs (AMD EPYC).", "r²SCAN+rVV10 relaxation in VASP, 6 runs (97 atoms): 435 to 2,856 s each on 16 vCPUs (AMD EPYC, Intel Xeon).", "r²SCAN response to a field in VASP, 4 runs (97 atoms): 1,178 to 4,801 s each on 16 vCPUs (AMD EPYC, Intel Xeon).", "r²SCAN+rVV10 force constants in VASP, 4 runs (97 atoms): 535 to 1,069 s each on 16 vCPUs (AMD EPYC, Intel Xeon).", "r²SCAN+rVV10 elastic constants in VASP, 4 runs (97 atoms): 1,500 to 1,986 s each on 16 vCPUs (AMD EPYC).", "HSE06 levels in VASP, 4 runs (97 atoms): 283 to 485 s each on 16 vCPUs (AMD EPYC, Intel Xeon).", "r²SCAN optical spectrum in VASP, 4 runs (97 atoms): 636 to 1,578 s each on 16 vCPUs (AMD EPYC, Intel Xeon).", "r²SCAN+rVV10 elastic constants in VASP, with no result, 2 runs: 1,707 to 1,745 s each on 16 vCPUs (AMD EPYC)."]}